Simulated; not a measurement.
{"formula": "Ba3Hf2VO9", "space_group": "C2/m", "property": "altermagnetism and spin splitting", "method": {"name": "r²SCAN+U (U = 1 eV on V)", "program": "dft", "known_error": "Its classing of a given order agreed with a second analysis for all 137 antiferromagnets in our tests, so it is as sure as the calculated order and structure."}, "notes": ["These values belong to the calculated collinear order, which may well not be the real one, and another order would have others.", "In the calculated order, spins are opposed in half of the V–V pairs at 5.78 Å and in all at 5.83 Å. The real crystal's pattern can be another.", "The values leave out spin–orbit coupling.", "The remaining notes are on the crystal's structure and ground state.", "r²SCAN+U can choose the wrong magnetic order, or give one to a crystal that really has none.", "A U can give moments to a compound with one d electron that really has none, as it does the metal SrVO₃, and VO₂, whose ions really pair.", "With a U, an order of the d orbitals can distort a crystal far more than it really does."], "caution": "The crystal's structure or ground state is in some doubt; see the notes after the results.", "values": {"is_altermagnet": false, "largest_spin_moment_within_a_sphere_μB": 0.79}, "structure": {"cell": {"a": 9.992, "b": 5.828, "c": 7.106, "beta": 90.89}, "sites": [["Ba", "2a", 0, 0, 0], ["Ba", "4i", 0.3341, 0, 0.3368], ["Hf", "4i", 0.334, 0, 0.8273], ["V", "2c", 0, 0, 0.5], ["O", "2b", 0, 0.5, 0], ["O", "4e", 0.25, 0.25, 0], ["O", "4i", 0.1534, 0, 0.6578], ["O", "8j", 0.0846, 0.2452, 0.3398]], "relaxed_in": "r²SCAN+U (U = 1 eV on V)", "starting_structure": "a calculated one from the Alexandria database"}, "ground_state": {"method": "r²SCAN+U", "program": "dft", "energy_above_hull_meV_per_atom": 33, "magnetic_order": "antiferromagnetic"}, "notes_on_the_results": {"notes": ["It isn't an altermagnet, since a translation takes one spin's atoms to the other's, which makes the two spins' bands the same at every k-point. None of the orders that were searched is one.", "The remaining notes are on the crystal's structure and ground state.", "The crystal's relaxation began in space group P-3m1 with 15 atoms in the primitive cell, and didn't keep that symmetry.", "The lowest calculated mixture of competing phases rests on the fitted energy of V, with which that metal's compounds are usually off by 0.1 eV for each of its atoms, and seldom by over 0.3. Alloys and other metal-rich compounds of V are left out in r²SCAN+U, and one of them might lower the mixture."]}}